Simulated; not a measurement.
{"formula": "ZnBeS2", "space_group": "R3m", "property": "piezoelectric response", "method": {"name": "r²SCAN, from the Berry phases and stresses of strained cells, the Born charges and the vibrations at Γ, at 0 K", "program": "dft", "known_error": "In our tests of r²SCAN on three crystals like wurtzite, d₃₃ was 2 to 20% from the measured one, and a soft crystal's coefficients, or those whose electrons' and atoms' parts largely cancel, can be much further off."}, "notes": ["The coefficients are the independent ones of one domain, in Voigt's notation, with x along a and y in the plane of a and b. e is for a held strain, and d for a free crystal. Both change sign in the inverted crystal.", "The remaining notes are on the crystal's structure and ground state.", "The gap in r²SCAN is typically 20 to 30% too narrow, by our tests."], "caution": "Some of these results are doubtful; see the notes after them.", "values": {"largest_longitudinal_e_C_per_m2": 0.11, "largest_longitudinal_d_pC_per_N": 1.0, "largest_shear_d_pC_per_N": 2.0, "size_of_hydrostatic_d_pC_per_N": 0.1, "largest_longitudinal_g_mV_m_per_N": 14.0, "largest_thickness_coupling_k2_percent": 0.1, "largest_shear_thickness_coupling_k2_percent": 0.2, "largest_clamped_film_e31f_C_per_m2": 0.13, "largest_harvesting_figure_GPa": 0.24, "e_C_per_m2": {"e15": 0.04, "e22": 0.1, "e31": -0.02, "e33": 0.02}, "d_pC_per_N": {"d15": 0.2, "d22": 1.0, "d31": -0.1, "d33": 0.1}, "elastic_constants_GPa": {"C11": 151, "C12": 53.4, "C13": 46.1, "C33": 184, "C44": 42.0, "C14": -13.7}}, "structure": {"cell": {"a": 3.629, "c": 17.867}, "sites": [["Zn", "3a", 0, 0, 0], ["Be", "3a", 0, 0, 0.4994], ["S", "3a", 0, 0, 0.1297], ["S", "3a", 0, 0, 0.6162]], "relaxed_in": "r²SCAN", "starting_structure": "a calculated one from the Materials Project"}, "ground_state": {"method": "r²SCAN", "program": "dft", "energy_above_hull_meV_per_atom": 51, "magnetic_order": "none"}, "notes_on_the_results": {"notes": ["The longitudinal e is largest in size along (x, y, z) = (0.00, 0.98, 0.19), at +0.11 C/m². Of that, +0.72 comes from the electrons with the atoms held, and −0.61 from the atoms' shifts, to which the vibration at 317 cm⁻¹ (73% S and 27% Zn, by kinetic energy) gives −0.34.", "A plate's most nearly longitudinal thickness vibration has a coupling k² of up to 0.1%, with the plate's normal along (x, y, z) = (0.00, 0.99, 0.10). Along it, the static permittivity with the cell held is 8.1, and the stiffness against stretching is 156 GPa. A shear thickness vibration's k² is up to 0.2%, with the normal along a. Its motion is along (x, y, z) = (0.00, 0.79, −0.61), with an e of 0.10 C/m² in size and a stiffness at zero field of 59.6 GPa. The static permittivity along that normal is 8.1.", "In a film that its substrate holds in the plane, the transverse coefficient e₃₁,f, which is the charge on its faces for a stretch in the plane, is up to 0.13 C/m² in size, with the film's normal along (x, y, z) = (0.00, 0.97, 0.24). With that normal, e₃₁,f is −0.13 C/m² for a stretch along (x, y, z) = (1.00, 0.00, 0.00), against −0.04 for one across that. Of the −0.13, −0.59 comes from the electrons with the atoms held, and +0.46 from the atoms' shifts, to which the vibration at 317 cm⁻¹ (73% S and 27% Zn, by kinetic energy) gives +0.35. The harvesting figure e₃₁,f²/ε is up to 0.24 GPa, with the normal along (x, y, z) = (0.00, 0.97, 0.25), where the film's relative permittivity is 8.1.", "In size, the largest longitudinal d is 1.0 pC/N, along (x, y, z) = (0.00, 1.00, 0.05). The largest voltage coefficient g of a plate with electrodes on its faces, which is d over the free crystal's permittivity, both along its normal, is 14.0 mV m/N, along (x, y, z) = (0.00, 1.00, 0.05). The largest shear coefficient of any cut is 2.0 pC/N in size, with the field along a, and the shear in a plane that contains the field. The hydrostatic coefficient, which is the polarisation that an equal pressure on all sides gives, is 0.1 pC/N in size. For a field along the polar axis, in whichever sense gives the larger result, the least of the three principal strain coefficients is −0.1 pC/N. That is no further from zero than its error of 0.8 pC/N, so its sign isn't settled.", "The electrons' and the atoms' parts largely cancel, so e and the figures that follow from it are rough."]}, "run_times": {"this_property": ["r²SCAN DFPT Γ-point phonons, permittivity and Born charges with their ground state (4 atoms, 196 k-points, further k-points of its own for the field's response): 4 s on one H100 GPU.", "r²SCAN single point with Berry-phase polarisation, 5 runs (4 atoms, 7×7×7 k-mesh): 3 to 4 s each on 4 vCPUs (AMD EPYC), summing to 19 s.", "Together these used 76 vCPU-seconds and 4 s of an H100."]}}